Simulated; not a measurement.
{"formula": "Tc2Al", "space_group": "I4/mmm", "property": "Bader charges", "method": {"name": "r²SCAN, with Bader's analysis of the density", "program": "our DFT code", "known_error": "In our tests on over 100 crystals, our DFT code's and VASP's mean charges of an element differed by 0.01 e in the median, and by about 0.3 e at most, in perchlorates, where our DFT code's match a calculation with all the electrons."}, "notes": ["A Bader charge is not an oxidation state: in a salt it's usually smaller, and in an alloy it also counts how the atoms share the space.", "Our own script averages the atoms' charges, and gives any maximum of the density on a bond between two like atoms of a non-metal or metalloid to those atoms.", "Electrons between the atoms, as in an electride, count as an atom's unless the density has a maximum there."], "structure": {"cell": {"a": 2.969, "c": 9.469}, "sites": [["Tc", "4e", 0, 0, 0.3304], ["Al", "2a", 0, 0, 0]], "relaxed_in": "r²SCAN", "starting_structure": "a calculated one from the Materials Project"}, "values": {"mean_charges_e": {"Tc": -0.89, "Al": 1.77}, "mean_basin_volumes_Å3": {"Tc": 17.8, "Al": 6.1}}, "ground_state": {"method": "r²SCAN", "program": "our DFT code", "energy_above_hull_meV_per_atom": 0, "magnetic_order": "none"}, "run_times": {"this_property": ["Our DFT code, r²SCAN single point with Bader charges (3 atoms, 6,561 k-points): 14 s on 4 vCPUs (AMD EPYC)."]}}